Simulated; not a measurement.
{"formula": "Ag4Zn7Ga", "space_group": "P-3m1", "property": "plasma frequency and Fermi velocity", "method": {"name": "r²SCAN", "program": "The DFT code and BoltzTraP2 26.3.1", "known_error": "In our tests on 28 metals, its plasma frequencies missed the measured ones by 13% in the median and were mostly too high, most of all in the magnets Fe and FeSn, at 1.7 and 2.6 times the measured."}, "notes": ["BoltzTraP2 interpolated the bands from 6389 irreducible k-points. The sums over the Fermi surface are at 300 K, without spin–orbit coupling. The plasma frequency is Drude's, unscreened. All electrons are taken to have one mean free path λ, which isn't calculated. Correlations that make electrons heavier are left out."], "structure": {"cell": {"a": 2.851, "c": 26.447}, "sites": [["Ag", "2d", "1/3", "2/3", 0.0843], ["Ag", "2d", "1/3", "2/3", 0.3326], ["Zn", "1a", 0, 0, 0], ["Zn", "2c", 0, 0, 0.2485], ["Zn", "2d", "1/3", "2/3", 0.5837], ["Zn", "2d", "1/3", "2/3", 0.8312], ["Ga", "1b", 0, 0, 0.5]], "relaxed_in": "r²SCAN", "starting_structure": "a calculated one from the Alexandria database"}, "values": {"plasma_frequency_eV": 7.7, "rms_fermi_velocity_1e5_m_per_s": 11.4, "resistivity_times_mean_free_path_1e-16_ohm_m2": 10.2, "lowest_plasma_frequency_eV": 7.53, "highest_plasma_frequency_eV": 7.78, "resistivity_times_mean_free_path_along_best_axis_1e-16_ohm_m2": 9.48, "resistivity_times_mean_free_path_along_worst_axis_1e-16_ohm_m2": 11.8}, "ground_state": {"method": "r²SCAN", "program": "dft", "energy_above_hull_meV_per_atom": 55, "magnetic_order": "none"}, "notes_on_the_results": {"notes": ["The plasma frequency is 7.78 eV in the ab plane and 7.53 along c, with a root mean square of 7.70. On their own k-mesh, these sums have 0.27 states per eV and atom at the Fermi level.", "The resistivity times λ is 9.48 × 10⁻¹⁶ Ω m² in the ab plane and 11.8 along c, with a harmonic mean of 10.2."]}, "run_times": {"this_property": ["r²SCAN single point with band energies, 25 runs (12 atoms, 392 k-points): from 10 s (bands at 60 k-points) to 28 s (bands at 629 k-points) on 16 vCPUs (AMD EPYC), summing to 8.7 min.", "BoltzTraP2, band interpolation and Boltzmann transport, 5 runs (12 atoms): from 16 s (8 bands, 60 irreducible k-points) to 57 s (8 bands, 2,519 irreducible k-points) on 4 vCPUs (AMD EPYC), summing to 2.2 min.", "BoltzTraP2, band interpolation and Boltzmann transport (12 atoms, 10 bands, 6,389 irreducible k-points): 4.0 min on 32 vCPUs (AMD EPYC).", "Together these used 4.6 vCPU-hours."]}}